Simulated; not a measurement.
{"formula": "LaCo2Ga3", "space_group": "Cmcm", "property": "magnetic ground state among collinear orders", "method": {"name": "r²SCAN", "program": "dft", "known_error": "On metals of V to Ni other than oxides and halides in our tests, it told rightly whether a magnet has a net moment or is an antiferromagnet in 82 of 96, made strong magnets' net moments 14% too large on average, and gave moments to 13 of 22 that have no magnetic order. Its competing phases and elements may have used any of our builds. Put on one zero, their energies agreed within 0.13 meV per atom in nine of ten, but about one magnetic run in fifty ended in another state."}, "notes": ["The moments are spins alone, and a site's is that within a sphere whose radius is about 0.4 of its atom's shortest bond.", "r²SCAN puts the magnetic metals Cr, Fe and Co too low in energy beside many of their compounds, so one that has been made can seem unstable, most of all where that element is among its competing phases.", "Plain r²SCAN's moments in the antiferromagnetic metals that we tested were about right where the measured ones are large, but 1 to 2 μB too high where those are about 2 μB or less. Plain r²SCAN also gives moments, small or large, to many metals that have no magnetic order."], "caution": "Some of these results are doubtful; see the notes after them.", "structure": {"cell": {"a": 10.05, "b": 8.029, "c": 5.006}, "sites": [["La", "4c", 0, 0.1608, 0.25], ["Co", "8e", 0.2906, 0, 0], ["Ga", "4c", 0, 0.5617, 0.25], ["Ga", "8g", 0.1919, 0.7753, 0.25]], "relaxed_in": "r²SCAN", "starting_structure": "a calculated one from the Alexandria database"}, "values": {"magnetic_order": "antiferromagnetic", "kind_of_order_is_decided_in_this_method": true, "net_moment_μB_per_formula_unit": 0.0, "site_moments_μB": {"Co": [1.46, -1.46]}, "list_of_orders": [{"order": "the ground state's order (spins opposed in none of the Co–Co pairs at 2.50 Å, all at 4.10 Å and none at 4.21 Å)", "energy_meV_per_magnetic_atom": -30}, {"order": "spins opposed in none of the Co–Co pairs at 2.50 Å, all at 4.10 Å and all at 4.21 Å", "energy_meV_per_magnetic_atom": -24}, {"order": "spins opposed in none of the Co–Co pairs at 2.50 Å, half at 4.10 Å and none at 4.21 Å", "energy_meV_per_magnetic_atom": -21}, {"order": "spins opposed in none of the Co–Co pairs at 2.50 Å, half at 4.10 Å and all at 4.21 Å", "energy_meV_per_magnetic_atom": -12.7}, {"order": "parallel spins", "energy_meV_per_magnetic_atom": 0}, {"order": "spins opposed in all of the Co–Co pairs at 2.50 Å, all at 4.10 Å and all at 4.21 Å", "energy_meV_per_magnetic_atom": 130}]}, "ground_state": {"method": "r²SCAN", "program": "dft", "energy_above_hull_meV_per_atom": 32}, "notes_on_the_results": {"notes": ["By their coarse meshes of k-points, the list's energies can be several meV off.", "Spins are parallel out to 2.50 Å, and opposed in all of the Co–Co pairs at 4.10 Å and in none at 4.21 Å. The spins form alternating (010) layers, 4.0 Å apart.", "This is the lowest state found from 18 collinear starts. The list's distances and energies, per Co, are from rougher runs with fewer k-points, on the structure relaxed from parallel spins. With the full k-points, and relaxed only where that promised a gain, this state lies 31 meV per Co below parallel spins. Relaxing this order promised next to no gain, so its structure is the one to which the parallel start relaxed. The list leaves out further states, from −5.3 up."]}}